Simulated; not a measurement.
{"formula": "TlCdFeCl5", "space_group": "C2/c", "property": "band gap", "method": {"name": "HSE06, without phonons or spin–orbit coupling, but for the values that name the coupling", "program": "dft", "known_error": "In our tests on 44 magnetic insulators of 3d metals, HSE06 missed the measured gap, mostly an edge of absorption, by 0.7 eV on average, and was usually too wide."}, "notes": ["Whether the gap is direct is judged in the zone of the magnetic cell, which is twice as large as the crystal's primitive cell and folds its bands.", "Excitations within a partly filled d shell can absorb light far below this gap.", "That is with the moments along c, and is only an estimate, since a magnet's band edges may be other states in the two methods.", "The remaining notes are on the crystal's structure and ground state.", "r²SCAN+U+rVV10 can choose the wrong magnetic order, or give one to a crystal that really has none."], "caution": "The crystal's structure or ground state is in some doubt; see the notes after the results.", "structure": {"cell": {"a": 8.58, "b": 11.717, "c": 9.231, "beta": 111}, "sites": [["Tl", "4e", 0, 0.3484, 0.25], ["Cd", "4a", 0, 0, 0], ["Fe", "4e", 0, 0.6815, 0.25], ["Cl", "4e", 0, 0.0841, 0.25], ["Cl", "8f", 0.1178, 0.205, 0.6105], ["Cl", "8f", 0.1832, 0.4266, 0.9513]], "relaxed_in": "r²SCAN+U+rVV10 (U = 2.5 eV on Fe)", "starting_structure": "a calculated one from the Alexandria database"}, "values": {"band_gap_eV": 3.65, "gap_type": "indirect, but nearly direct", "least_direct_gap_eV": 3.67, "band_gap_with_spin_orbit_eV": 3.64, "sizes_of_the_largest_moments_within_atomic_spheres_μB": {"Fe": 3.51}}, "ground_state": {"method": "r²SCAN+U+rVV10", "program": "dft", "energy_above_hull_meV_per_atom": 59, "band_gap_eV": 2.96, "band_gap_with_spin_orbit_eV": 2.96, "magnetic_order": "antiferromagnetic", "kind_of_order_is_decided_in_this_method": false}, "notes_on_the_results": {"notes": ["The gap with spin–orbit coupling is HSE06's, less the 0.01 eV that the coupling takes from the gap in r²SCAN+U+rVV10 on this structure.", "The remaining notes are on the crystal's structure and ground state.", "The magnetic order is undecided, since the lowest states are too close to rank with confidence.", "The gap depends on the order: in r²SCAN+U+rVV10 and on the same k-points, another state, with a net moment of 4.0 μB per formula unit, has a gap that is 0.10 eV narrower."]}, "run_times": {"this_property": ["HSE06 single point with band energies (32 atoms, 8 k-points, bands at 5 k-points, spin-polarised): 2.1 min on 32 vCPUs (Intel Xeon)."]}}